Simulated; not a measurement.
{"material": "TaRh₃ on Ge(110)", "family": "metallic compounds on silicon and germanium", "design": {"semiconductor": "Ge", "face": "(110)", "contact": "TaRh3"}, "name": "TaRh₃ on Ge(110)", "semiconductor": "Ge", "semiconductor_face": "(110)", "contact": "TaRh3", "contact_structure": "relaxed from COD 1537859", "contact_space_group": "Pm-3m", "spin": "none, so any magnetic order is left out", "terminating_element": null, "segregated_element": null, "method": "Periodic cells of alternating semiconductor and contact, each with two interfaces and its own orientation of the contact, which takes the strain. The learned potential PET-MAD chose each cell's endings and arrangement. Our DFT code then relaxed all but the semiconductor's middle in r²SCAN (PAW, 480 eV). A barrier joins r²SCAN's Fermi level to the bulk's HSE06 band edges through the electrostatic potential in that middle, with spin–orbit coupling in the valence edge. It and the interface energy are means of the cell's two interfaces. The interface energy is against the bulk semiconductor and the strained contact, whose strain energy is the learned potential's, at the chemical potentials given, which are in the middle of any range that is left free, and against the pure element for any added atoms. That with no reservoir has each cell at the potentials that favour it least, of those that the two crystals allow. A relaxation has settled once its forces are under 0.12 eV/Å and the next step promises under 0.03 eV, or once they are under 0.35 eV/Å and two steps have gained under 0.03 eV.", "check_against_measurements": {"summary": "This method failed its comparison with measurements on such contacts. Against published barriers of 12 compound contacts on Si and Ge, half of them sputtered nitrides and most with one reading, it was 0.30 eV off (root mean square). The difference between two contacts was 0.36 eV off, which is worse than the 0.26 eV of predicting none, and had the right sign in only 7 of 18 pairs that differ by 0.2 eV or more. Three of the nitrides, including the worst miss, had an amorphous layer at the interface, which the calculation lacks, but it fails without them too. SiGe and interface energies are unchecked. So these values are this method's, and aren't known to be a real contact's.", "properties": {}}, "known_limit": "In the comparison with measurements, six of the seven contacts on Ge whose electron barriers were calculated under 0.35 eV measure 0.49 to 0.60 eV. So a low calculated electron barrier on Ge, or a high one for holes, is probably not a real contact's.", "notes": ["every interface is clean and at 0 K; the search lets the outer 3 to 4 Å of each crystal mix, which for a reactive metal can take up most or all of the contact, as that may be only 11 Å thick", "the search is short and can miss the lowest arrangement, and the barriers have no image lowering or band bending", "the k-mesh is shifted to leave out the zone's centre, so states at a band's very edge aren't sampled; a negative barrier means that the Fermi level lies in the band, and its size is rough", "VASP supplied the band edges' small steps from the k-mesh to the true extrema, and the spin–orbit shift"], "caution": "Some of these results are doubtful; see the notes after them.", "electron_barrier_eV": 0.57, "hole_barrier_eV": 0.09, "hse06_band_gap_eV": 0.65, "interface_energy_J_per_m2": 0.39, "interface_energy_with_no_reservoir_J_per_m2": 0.95, "values_are": "means over the cells", "cells_without_a_result": 0, "barrier_standard_error_eV": 0.09, "barrier_standard_error_is": "from these cells' scatter", "chemical_potentials_against_the_elements_eV": {"Ge": 0.0, "Ta": -1.3, "Rh": -0.43}, "cells": [{"contact_face": "(110)", "contact_strains_percent": [3.9, 3.9], "area_angstrom2": 45.6, "formula": "Ge52Rh34Ta8", "electron_barrier_eV": 0.58, "hole_barrier_eV": 0.07, "interface_energy_J_per_m2": 0.07, "k_mesh": [4, 4, 1], "largest_force_eV_per_angstrom": 0.086, "relaxation_settled": true, "thickest_mixed_layer_angstrom": 1.7, "contact_atoms": 42, "contact_atoms_over_3.6_angstrom_from_the_semiconductors": 22, "structure_from_the_learned_potential": {"lattice_angstrom": [[4.013, 5.676, 0.0], [-4.013, 5.676, 0.0], [2.356, -1.867, 39.149]], "species": ["Rh", "Rh", "Ta", "Ta", "Rh", "Rh", "Rh", "Rh", "Ge", "Ge", "Rh", "Rh", "Ge", "Ge", "Rh", "Ge", "Ge", "Ge", "Ge", "Ge", "Ge", "Ge", "Ge", "Ge", "Ge", "Ge", "Ge", "Ge", "Ge", "Ge", "Ge", "Ge", "Ge", "Ge", "Ge", "Ge", "Ge", "Ge", "Ge", "Ge", "Ge", "Ge", "Ge", "Ge", "Ge", "Ge", "Ge", "Ge", "Ge", "Ge", "Ge", "Ge", "Ge", "Ge", "Ge", "Ge", "Ge", "Ge", "Ge", "Rh", "Ge", "Ge", "Rh", "Rh", "Ge", "Ge", "Rh", "Rh", "Rh", "Rh", "Ta", "Ta", "Rh", "Rh", "Rh", "Rh", "Rh", "Rh", "Rh", "Rh", "Ta", "Ta", "Rh", "Rh", "Rh", "Rh", "Rh", "Rh", "Ta", "Ta", "Rh", "Rh", "Rh", "Rh"], "cartesian_positions_angstrom": [[1.816, 5.913, -15.652], [-2.195, 5.918, -15.617], [1.826, 3.075, -15.532], [1.841, 8.769, -15.516], [-0.161, 7.403, -14.293], [-0.204, 1.69, -14.21], [-0.364, 10.227, -14.104], [-0.025, 4.492, -14.055], [1.821, 6.154, -13.223], [-2.127, 5.784, -13.225], [1.8, 8.888, -12.88], [-2.129, 8.194, -12.572], [-0.28, 9.547, -11.752], [-0.131, 3.398, -11.692], [0.204, 7.04, -11.562], [-2.048, 7.081, -10.303], [2.214, 7.418, -10.291], [-0.057, 11.303, -10.034], [-0.068, 5.246, -10.076], [-1.99, 8.421, -8.122], [1.993, 8.506, -8.056], [-0.026, 9.924, -8.016], [0.025, 4.182, -7.926], [-2.007, 7.095, -6.02], [2.007, 7.095, -6.02], [-4.013, 5.676, -6.02], [0.0, 5.676, -6.02], [0.0, 9.932, -4.013], [0.0, 4.257, -4.013], [-2.007, 8.514, -4.013], [-2.007, 2.838, -4.013], [-2.007, 7.095, -2.007], [2.007, 7.095, -2.007], [-4.013, 5.676, -2.007], [0.0, 5.676, -2.007], [0.0, 9.932, 0.0], [0.0, 4.257, 0.0], [-2.007, 8.514, 0.0], [-2.007, 2.838, 0.0], [-2.007, 7.095, 2.007], [2.007, 7.095, 2.007], [-4.013, 5.676, 2.007], [0.0, 5.676, 2.007], [0.0, 9.932, 4.013], [0.0, 4.257, 4.013], [-2.007, 8.514, 4.013], [-2.007, 2.838, 4.013], [-2.007, 7.095, 6.02], [2.007, 7.095, 6.02], [-4.013, 5.676, 6.02], [0.0, 5.676, 6.02], [-2.031, 2.918, 7.923], [2.035, 2.843, 8.018], [0.017, 4.268, 8.062], [-0.018, 10.028, 8.122], [2.074, 7.512, 10.056], [-1.953, 7.133, 10.035], [-0.202, 5.353, 10.302], [-3.976, 5.683, 10.302], [1.809, 5.74, 11.568], [-1.898, 3.673, 11.691], [2.268, 3.225, 11.745], [0.11, 10.239, 12.578], [0.189, 3.901, 12.862], [0.1, 1.311, 13.223], [0.171, 6.622, 13.221], [2.022, 8.283, 14.05], [-1.667, 8.23, 14.098], [-1.822, 5.418, 14.205], [2.152, 5.376, 14.293], [0.138, 4.018, 15.512], [0.16, 9.71, 15.529], [0.17, 1.191, 15.616], [0.173, 6.872, 15.646], [2.185, 5.46, 16.916], [-1.849, 5.461, 16.889], [-1.843, 8.302, 16.883], [-1.839, 2.623, 16.871], [0.166, 4.041, 18.223], [0.168, 9.708, 18.209], [0.162, 1.208, 18.259], [0.159, 6.878, 18.256], [-1.842, 8.299, 19.579], [-1.842, 2.615, 19.563], [-1.841, 5.457, 19.572], [2.172, 5.457, 19.573], [0.166, 1.197, 20.922], [0.163, 6.882, 20.936], [0.165, 9.722, 20.892], [0.164, 4.038, 20.89], [-1.833, 5.454, 22.254], [2.156, 5.456, 22.229], [-1.84, 2.613, 22.262], [-1.844, 8.292, 22.275]]}, "structure_relaxed_in_r2scan": {"lattice_angstrom": [[4.013, 5.676, 0.0], [-4.013, 5.676, 0.0], [2.367, -1.848, 39.143]], "species": ["Rh", "Rh", "Ta", "Ta", "Rh", "Rh", "Rh", "Rh", "Ge", "Ge", "Rh", "Rh", "Ge", "Ge", "Rh", "Ge", "Ge", "Ge", "Ge", "Ge", "Ge", "Ge", "Ge", "Ge", "Ge", "Ge", "Ge", "Ge", "Ge", "Ge", "Ge", "Ge", "Ge", "Ge", "Ge", "Ge", "Ge", "Ge", "Ge", "Ge", "Ge", "Ge", "Ge", "Ge", "Ge", "Ge", "Ge", "Ge", "Ge", "Ge", "Ge", "Ge", "Ge", "Ge", "Ge", "Ge", "Ge", "Ge", "Ge", "Rh", "Ge", "Ge", "Rh", "Rh", "Ge", "Ge", "Rh", "Rh", "Rh", "Rh", "Ta", "Ta", "Rh", "Rh", "Rh", "Rh", "Rh", "Rh", "Rh", "Rh", "Ta", "Ta", "Rh", "Rh", "Rh", "Rh", "Rh", "Rh", "Ta", "Ta", "Rh", "Rh", "Rh", "Rh"], "cartesian_positions_angstrom": [[1.807, 5.883, -15.641], [-2.196, 5.909, -15.614], [1.814, 3.063, -15.572], [1.826, 8.737, -15.547], [-0.172, 7.386, -14.29], [-0.212, 1.696, -14.211], [-0.358, 10.176, -14.116], [-0.058, 4.445, -14.085], [1.804, 6.159, -13.229], [-2.156, 5.741, -13.23], [1.794, 8.848, -12.881], [-2.113, 8.194, -12.597], [-0.257, 9.571, -11.755], [-0.129, 3.376, -11.726], [0.169, 7.064, -11.525], [-2.059, 7.187, -10.319], [2.193, 7.406, -10.261], [-0.041, 11.309, -10.013], [-0.011, 5.218, -10.109], [-1.988, 8.436, -8.098], [1.998, 8.505, -8.038], [-0.015, 9.924, -7.99], [0.023, 4.195, -7.925], [-2.007, 7.095, -6.02], [2.007, 7.095, -6.02], [-4.013, 5.676, -6.02], [0.0, 5.676, -6.02], [0.0, 9.932, -4.013], [0.0, 4.257, -4.013], [-2.007, 8.514, -4.013], [-2.007, 2.838, -4.013], [-2.007, 7.095, -2.007], [2.007, 7.095, -2.007], [-4.013, 5.676, -2.007], [0.0, 5.676, -2.007], [0.0, 9.932, 0.0], [0.0, 4.257, 0.0], [-2.007, 8.514, 0.0], [-2.007, 2.838, 0.0], [-2.007, 7.095, 2.007], [2.007, 7.095, 2.007], [-4.013, 5.676, 2.007], [0.0, 5.676, 2.007], [0.0, 9.932, 4.013], [0.0, 4.257, 4.013], [-2.007, 8.514, 4.013], [-2.007, 2.838, 4.013], [-2.007, 7.095, 6.02], [2.007, 7.095, 6.02], [-4.013, 5.676, 6.02], [0.0, 5.676, 6.02], [-2.032, 2.9, 7.923], [2.018, 2.844, 7.992], [0.006, 4.265, 8.039], [-0.022, 10.009, 8.098], [2.012, 7.549, 10.105], [-1.972, 7.135, 10.017], [-0.197, 5.357, 10.266], [-3.969, 5.581, 10.321], [1.827, 5.706, 11.523], [-1.894, 3.714, 11.722], [2.25, 3.202, 11.756], [0.096, 10.252, 12.603], [0.196, 3.929, 12.879], [0.13, 1.356, 13.23], [0.19, 6.617, 13.228], [2.048, 8.331, 14.084], [-1.67, 8.273, 14.116], [-1.81, 5.404, 14.212], [2.16, 5.387, 14.289], [0.161, 4.035, 15.546], [0.172, 9.711, 15.572], [0.17, 1.188, 15.614], [0.179, 6.891, 15.64], [2.185, 5.461, 16.913], [-1.84, 5.469, 16.892], [-1.833, 8.292, 16.904], [-1.849, 2.617, 16.891], [0.171, 4.044, 18.223], [0.17, 9.721, 18.227], [0.169, 1.217, 18.259], [0.173, 6.877, 18.255], [-1.845, 8.292, 19.583], [-1.829, 2.63, 19.56], [-1.837, 5.461, 19.571], [2.176, 5.461, 19.571], [0.169, 1.202, 20.919], [0.17, 6.876, 20.916], [0.167, 9.723, 20.888], [0.169, 4.03, 20.884], [-1.833, 5.454, 22.251], [2.168, 5.462, 22.229], [-1.84, 2.63, 22.24], [-1.824, 8.306, 22.252]]}}, {"contact_face": "(100)", "contact_strains_percent": [3.9, -2.1], "area_angstrom2": 91.1, "formula": "Ge104Rh66Ta18", "electron_barrier_eV": 0.62, "hole_barrier_eV": 0.04, "interface_energy_J_per_m2": 0.3, "k_mesh": [6, 2, 1], "largest_force_eV_per_angstrom": 0.091, "relaxation_settled": true, "thickest_mixed_layer_angstrom": 0.0, "contact_atoms": 84, "contact_atoms_over_3.6_angstrom_from_the_semiconductors": 44, "structure_from_the_learned_potential": {"lattice_angstrom": [[0.0, 5.676, 0.0], [-16.053, 0.0, 0.0], [5.344, -2.842, 39.344]], "species": ["Rh", "Rh", "Rh", "Ta", "Rh", "Rh", "Rh", "Ta", "Ta", "Ta", "Ta", "Ta", "Rh", "Rh", "Rh", "Rh", "Rh", "Rh", "Rh", "Rh", "Rh", "Rh", "Rh", "Rh", "Ge", "Ge", "Ge", "Ge", "Ge", "Ge", "Ge", "Ge", "Ge", "Ge", "Ge", "Ge", "Ge", "Ge", "Ge", "Ge", "Ge", "Ge", "Ge", "Ge", "Ge", "Ge", "Ge", "Ge", "Ge", "Ge", "Ge", "Ge", "Ge", "Ge", "Ge", "Ge", "Ge", "Ge", "Ge", "Ge", "Ge", "Ge", "Ge", "Ge", "Ge", "Ge", "Ge", "Ge", "Ge", "Ge", "Ge", "Ge", "Ge", "Ge", "Ge", "Ge", "Ge", "Ge", "Ge", "Ge", "Ge", "Ge", "Ge", "Ge", "Ge", "Ge", "Ge", "Ge", "Ge", "Ge", "Ge", "Ge", "Ge", "Ge", "Ge", "Ge", "Ge", "Ge", "Ge", "Ge", "Ge", "Ge", "Ge", "Ge", "Ge", "Ge", "Ge", "Ge", "Ge", "Ge", "Ge", "Ge", "Ge", "Ge", "Ge", "Ge", "Ge", "Ge", "Ge", "Ge", "Ge", "Ge", "Ge", "Ge", "Ge", "Ge", "Ge", "Ge", "Rh", "Rh", "Rh", "Rh", "Rh", "Rh", "Rh", "Rh", "Rh", "Rh", "Rh", "Rh", "Ta", "Ta", "Ta", "Ta", "Ta", "Rh", "Rh", "Rh", "Ta", "Rh", "Rh", "Rh", "Rh", "Rh", "Rh", "Rh", "Rh", "Rh", "Rh", "Rh", "Rh", "Rh", "Rh", "Rh", "Rh", "Rh", "Rh", "Rh", "Rh", "Rh", "Ta", "Ta", "Ta", "Ta", "Ta", "Ta", "Rh", "Rh", "Rh", "Rh", "Rh", "Rh", "Rh", "Rh", "Rh", "Rh", "Rh", "Rh"], "cartesian_positions_angstrom": [[-10.036, 2.161, -15.919], [-7.35, 4.98, -15.88], [-12.718, 4.982, -15.887], [-2.003, 2.146, -15.853], [-4.672, 2.152, -15.786], [-15.39, 2.155, -15.79], [-2.003, 4.97, -15.766], [-7.362, 2.154, -15.81], [-12.709, 2.155, -15.816], [-10.035, 4.985, -15.815], [-4.697, 4.976, -15.769], [-15.369, 4.977, -15.776], [-11.36, 0.749, -14.013], [-8.708, 0.748, -14.012], [-8.708, 3.554, -13.993], [-11.362, 3.555, -13.998], [-6.051, 0.69, -13.89], [-14.015, 0.691, -13.898], [-3.334, 0.734, -13.858], [-0.675, 0.733, -13.858], [-6.055, 3.61, -13.861], [-14.011, 3.611, -13.86], [-3.329, 3.532, -13.819], [-0.682, 3.534, -13.819], [-10.038, 2.175, -12.484], [-7.58, 4.978, -12.412], [-12.487, 4.979, -12.414], [-4.964, 2.156, -12.318], [-15.099, 2.154, -12.319], [-4.526, 4.966, -12.303], [-15.536, 4.966, -12.303], [-2.004, 2.137, -12.264], [-10.033, 1.439, -10.141], [-7.925, 0.106, -10.115], [-12.139, 0.104, -10.116], [-2.005, 1.252, -9.993], [-5.869, 1.54, -10.014], [-14.193, 1.539, -10.014], [-4.063, 5.576, -9.934], [-16.0, 5.575, -9.935], [-10.032, 2.859, -8.099], [-8.019, 4.32, -8.095], [-12.045, 4.318, -8.095], [-2.006, 2.765, -8.046], [-6.032, 2.883, -7.99], [-14.034, 2.883, -7.99], [-0.015, 4.187, -7.963], [-3.997, 4.187, -7.963], [-14.047, 1.419, -6.02], [-10.033, 1.419, -6.02], [-6.02, 1.419, -6.02], [-2.007, 1.419, -6.02], [-12.04, 0.0, -6.02], [-8.027, 0.0, -6.02], [-4.013, 0.0, -6.02], [0.0, 0.0, -6.02], [-12.04, 4.257, -4.013], [-8.027, 4.257, -4.013], [-4.013, 4.257, -4.013], [0.0, 4.257, -4.013], [-10.033, 2.838, -4.013], [-6.02, 2.838, -4.013], [-2.007, 2.838, -4.013], [-14.047, 2.838, -4.013], [-10.033, 1.419, -2.007], [-6.02, 1.419, -2.007], [-2.007, 1.419, -2.007], [-14.047, 1.419, -2.007], [-8.027, 0.0, -2.007], [-4.013, 0.0, -2.007], [0.0, 0.0, -2.007], [-12.04, 0.0, -2.007], [-8.027, 4.257, 0.0], [-4.013, 4.257, 0.0], [0.0, 4.257, 0.0], [-12.04, 4.257, 0.0], [-6.02, 2.838, 0.0], [-2.007, 2.838, 0.0], [-14.047, 2.838, 0.0], [-10.033, 2.838, 0.0], [-6.02, 1.419, 2.007], [-2.007, 1.419, 2.007], [-14.047, 1.419, 2.007], [-10.033, 1.419, 2.007], [-4.013, 0.0, 2.007], [0.0, 0.0, 2.007], [-12.04, 0.0, 2.007], [-8.027, 0.0, 2.007], [-4.013, 4.257, 4.013], [0.0, 4.257, 4.013], [-12.04, 4.257, 4.013], [-8.027, 4.257, 4.013], [-2.007, 2.838, 4.013], [-14.047, 2.838, 4.013], [-10.033, 2.838, 4.013], [-6.02, 2.838, 4.013], [-2.007, 1.419, 6.02], [-14.047, 1.419, 6.02], [-10.033, 1.419, 6.02], [-6.02, 1.419, 6.02], [0.0, 0.0, 6.02], [-12.04, 0.0, 6.02], [-8.027, 0.0, 6.02], [-4.013, 0.0, 6.02], [-12.027, 4.185, 7.962], [-8.045, 4.185, 7.962], [-14.062, 2.881, 7.99], [-6.011, 2.882, 7.99], [-10.036, 2.763, 8.047], [-4.022, 4.317, 8.094], [0.005, 4.318, 8.095], [-2.009, 2.858, 8.099], [-7.976, 5.571, 9.934], [-12.092, 5.572, 9.936], [-13.898, 1.533, 10.011], [-6.169, 1.532, 10.01], [-10.034, 1.246, 9.99], [-4.113, 0.102, 10.117], [-15.952, 0.102, 10.118], [-2.007, 1.433, 10.14], [-10.04, 2.13, 12.261], [-7.519, 4.964, 12.301], [-12.558, 4.962, 12.302], [-7.081, 2.153, 12.313], [-12.997, 2.15, 12.317], [-15.608, 4.972, 12.413], [-4.463, 4.976, 12.413], [-2.008, 2.169, 12.484], [-8.716, 3.528, 13.817], [-11.361, 3.527, 13.818], [-5.988, 3.608, 13.855], [-14.087, 3.605, 13.86], [-8.71, 0.728, 13.858], [-11.367, 0.73, 13.858], [-14.082, 0.685, 13.895], [-5.992, 0.689, 13.891], [-3.336, 3.549, 13.993], [-0.682, 3.55, 13.995], [-0.682, 0.743, 14.013], [-3.335, 0.746, 14.014], [-12.73, 4.97, 15.777], [-7.348, 4.973, 15.772], [-2.01, 4.979, 15.814], [-15.389, 2.151, 15.816], [-4.686, 2.154, 15.813], [-10.04, 4.964, 15.768], [-7.372, 2.15, 15.786], [-12.706, 2.148, 15.793], [-10.042, 2.144, 15.857], [-4.692, 4.976, 15.883], [-15.377, 4.976, 15.89], [-2.006, 2.156, 15.923], [-14.033, 3.562, 17.761], [-11.377, 0.719, 17.727], [-3.354, 3.564, 17.788], [-0.66, 0.725, 17.79], [-8.71, 3.563, 17.724], [-6.045, 0.725, 17.743], [-0.66, 3.564, 17.794], [-14.033, 0.724, 17.759], [-6.044, 3.565, 17.748], [-3.354, 0.728, 17.784], [-11.376, 3.561, 17.733], [-8.709, 0.719, 17.72], [-15.366, 4.979, 19.691], [-12.703, 2.139, 19.685], [-4.701, 4.981, 19.662], [-1.999, 2.143, 19.683], [-10.05, 4.977, 19.66], [-7.387, 2.142, 19.653], [-15.38, 2.144, 19.679], [-12.712, 4.981, 19.69], [-4.696, 2.147, 19.663], [-2.005, 4.985, 19.684], [-10.043, 2.143, 19.656], [-7.375, 4.984, 19.667], [-14.044, 3.556, 21.624], [-11.377, 0.723, 21.611], [-3.347, 3.565, 21.559], [-0.657, 0.725, 21.596], [-8.72, 3.562, 21.584], [-6.04, 0.726, 21.549], [-0.656, 3.562, 21.6], [-14.044, 0.724, 21.62], [-6.04, 3.565, 21.554], [-3.347, 0.726, 21.556], [-11.376, 3.557, 21.617], [-8.72, 0.725, 21.583]]}, "structure_relaxed_in_r2scan": {"lattice_angstrom": [[0.0, 5.676, 0.0], [-16.053, 0.0, 0.0], [5.345, -2.841, 39.286]], "species": ["Rh", "Rh", "Rh", "Ta", "Rh", "Rh", "Rh", "Ta", "Ta", "Ta", "Ta", "Ta", "Rh", "Rh", "Rh", "Rh", "Rh", "Rh", "Rh", "Rh", "Rh", "Rh", "Rh", "Rh", "Ge", "Ge", "Ge", "Ge", "Ge", "Ge", "Ge", "Ge", "Ge", "Ge", "Ge", "Ge", "Ge", "Ge", "Ge", "Ge", "Ge", "Ge", "Ge", "Ge", "Ge", "Ge", "Ge", "Ge", "Ge", "Ge", "Ge", "Ge", "Ge", "Ge", "Ge", "Ge", "Ge", "Ge", "Ge", "Ge", "Ge", "Ge", "Ge", "Ge", "Ge", "Ge", "Ge", "Ge", "Ge", "Ge", "Ge", "Ge", "Ge", "Ge", "Ge", "Ge", "Ge", "Ge", "Ge", "Ge", "Ge", "Ge", "Ge", "Ge", "Ge", "Ge", "Ge", "Ge", "Ge", "Ge", "Ge", "Ge", "Ge", "Ge", "Ge", "Ge", "Ge", "Ge", "Ge", "Ge", "Ge", "Ge", "Ge", "Ge", "Ge", "Ge", "Ge", "Ge", "Ge", "Ge", "Ge", "Ge", "Ge", "Ge", "Ge", "Ge", "Ge", "Ge", "Ge", "Ge", "Ge", "Ge", "Ge", "Ge", "Ge", "Ge", "Ge", "Ge", "Rh", "Rh", "Rh", "Rh", "Rh", "Rh", "Rh", "Rh", "Rh", "Rh", "Rh", "Rh", "Ta", "Ta", "Ta", "Ta", "Ta", "Rh", "Rh", "Rh", "Ta", "Rh", "Rh", "Rh", "Rh", "Rh", "Rh", "Rh", "Rh", "Rh", "Rh", "Rh", "Rh", "Rh", "Rh", "Rh", "Rh", "Rh", "Rh", "Rh", "Rh", "Rh", "Ta", "Ta", "Ta", "Ta", "Ta", "Ta", "Rh", "Rh", "Rh", "Rh", "Rh", "Rh", "Rh", "Rh", "Rh", "Rh", "Rh", "Rh"], "cartesian_positions_angstrom": [[-10.039, 2.161, -15.912], [-7.35, 4.979, -15.865], [-12.718, 4.979, -15.868], [-2.002, 2.15, -15.842], [-4.676, 2.152, -15.768], [-15.383, 2.151, -15.775], [-2.002, 4.966, -15.722], [-7.369, 2.154, -15.785], [-12.7, 2.153, -15.785], [-10.036, 4.981, -15.771], [-4.689, 4.976, -15.772], [-15.374, 4.975, -15.77], [-11.355, 0.746, -14.023], [-8.712, 0.746, -14.024], [-8.711, 3.553, -13.997], [-11.356, 3.552, -13.997], [-6.053, 0.69, -13.906], [-14.01, 0.69, -13.906], [-3.353, 0.757, -13.868], [-0.653, 0.758, -13.866], [-6.055, 3.619, -13.878], [-14.009, 3.619, -13.876], [-3.352, 3.506, -13.817], [-0.655, 3.503, -13.816], [-10.033, 2.168, -12.48], [-7.616, 4.976, -12.413], [-12.448, 4.976, -12.409], [-5.035, 2.16, -12.3], [-15.024, 2.159, -12.298], [-4.492, 4.972, -12.304], [-15.572, 4.971, -12.301], [-2.007, 2.12, -12.267], [-10.034, 1.438, -10.129], [-7.924, 0.1, -10.1], [-12.143, 0.1, -10.096], [-2.006, 1.266, -9.982], [-5.87, 1.52, -9.987], [-14.196, 1.521, -9.984], [-4.059, 5.576, -9.928], [-16.006, 5.576, -9.927], [-10.033, 2.863, -8.094], [-8.015, 4.312, -8.084], [-12.052, 4.312, -8.083], [-2.007, 2.764, -8.032], [-6.022, 2.886, -7.987], [-14.045, 2.887, -7.986], [-0.023, 4.188, -7.959], [-3.99, 4.188, -7.96], [-14.047, 1.419, -6.02], [-10.033, 1.419, -6.02], [-6.02, 1.419, -6.02], [-2.007, 1.419, -6.02], [-12.04, 0.0, -6.02], [-8.027, 0.0, -6.02], [-4.013, 0.0, -6.02], [0.0, 0.0, -6.02], [-12.04, 4.257, -4.013], [-8.027, 4.257, -4.013], [-4.013, 4.257, -4.013], [0.0, 4.257, -4.013], [-10.033, 2.838, -4.013], [-6.02, 2.838, -4.013], [-2.007, 2.838, -4.013], [-14.047, 2.838, -4.013], [-10.033, 1.419, -2.007], [-6.02, 1.419, -2.007], [-2.007, 1.419, -2.007], [-14.047, 1.419, -2.007], [-8.027, 0.0, -2.007], [-4.013, 0.0, -2.007], [0.0, 0.0, -2.007], [-12.04, 0.0, -2.007], [-8.027, 4.257, 0.0], [-4.013, 4.257, 0.0], [0.0, 4.257, 0.0], [-12.04, 4.257, 0.0], [-6.02, 2.838, 0.0], [-2.007, 2.838, 0.0], [-14.047, 2.838, 0.0], [-10.033, 2.838, 0.0], [-6.02, 1.419, 2.007], [-2.007, 1.419, 2.007], [-14.047, 1.419, 2.007], [-10.033, 1.419, 2.007], [-4.013, 0.0, 2.007], [0.0, 0.0, 2.007], [-12.04, 0.0, 2.007], [-8.027, 0.0, 2.007], [-4.013, 4.257, 4.013], [0.0, 4.257, 4.013], [-12.04, 4.257, 4.013], [-8.027, 4.257, 4.013], [-2.007, 2.838, 4.013], [-14.047, 2.838, 4.013], [-10.033, 2.838, 4.013], [-6.02, 2.838, 4.013], [-2.007, 1.419, 6.02], [-14.047, 1.419, 6.02], [-10.033, 1.419, 6.02], [-6.02, 1.419, 6.02], [0.0, 0.0, 6.02], [-12.04, 0.0, 6.02], [-8.027, 0.0, 6.02], [-4.013, 0.0, 6.02], [-12.018, 4.187, 7.96], [-8.05, 4.187, 7.961], [-14.05, 2.885, 7.988], [-6.019, 2.885, 7.989], [-10.034, 2.763, 8.034], [-4.026, 4.311, 8.086], [0.01, 4.311, 8.085], [-2.008, 2.862, 8.096], [-7.982, 5.574, 9.932], [-12.088, 5.573, 9.931], [-13.898, 1.518, 9.987], [-6.17, 1.517, 9.99], [-10.035, 1.264, 9.985], [-4.116, 0.098, 10.105], [-15.951, 0.097, 10.102], [-2.006, 1.437, 10.134], [-10.034, 2.116, 12.274], [-7.552, 4.968, 12.31], [-12.52, 4.967, 12.308], [-7.003, 2.157, 12.306], [-13.074, 2.156, 12.305], [-15.648, 4.973, 12.417], [-4.425, 4.974, 12.42], [-2.009, 2.164, 12.488], [-8.69, 3.501, 13.825], [-11.388, 3.498, 13.824], [-5.987, 3.616, 13.886], [-14.087, 3.616, 13.885], [-8.689, 0.753, 13.877], [-11.389, 0.755, 13.874], [-14.086, 0.686, 13.914], [-5.989, 0.686, 13.915], [-3.331, 3.549, 14.006], [-0.686, 3.549, 14.006], [-0.687, 0.742, 14.032], [-3.33, 0.743, 14.032], [-12.721, 4.971, 15.78], [-7.353, 4.972, 15.782], [-2.006, 4.977, 15.781], [-15.395, 2.149, 15.795], [-4.674, 2.15, 15.794], [-10.04, 4.961, 15.732], [-7.367, 2.148, 15.778], [-12.712, 2.147, 15.785], [-10.04, 2.147, 15.854], [-4.691, 4.976, 15.876], [-15.377, 4.975, 15.879], [-2.003, 2.157, 15.922], [-14.03, 3.567, 17.751], [-11.372, 0.715, 17.707], [-3.355, 3.566, 17.779], [-0.656, 0.725, 17.78], [-8.712, 3.562, 17.706], [-6.045, 0.721, 17.738], [-0.656, 3.562, 17.785], [-14.03, 0.718, 17.751], [-6.046, 3.567, 17.741], [-3.355, 0.723, 17.774], [-11.372, 3.564, 17.713], [-8.712, 0.718, 17.701], [-15.362, 4.98, 19.668], [-12.699, 2.14, 19.656], [-4.7, 4.981, 19.645], [-1.998, 2.143, 19.654], [-10.052, 4.979, 19.643], [-7.389, 2.142, 19.631], [-15.374, 2.143, 19.651], [-12.707, 4.978, 19.666], [-4.695, 2.144, 19.636], [-2.002, 4.982, 19.663], [-10.044, 2.14, 19.633], [-7.376, 4.981, 19.648], [-14.038, 3.555, 21.598], [-11.379, 0.726, 21.586], [-3.342, 3.561, 21.525], [-0.652, 0.728, 21.558], [-8.72, 3.556, 21.548], [-6.041, 0.725, 21.514], [-0.652, 3.559, 21.561], [-14.038, 0.724, 21.592], [-6.041, 3.563, 21.519], [-3.342, 0.728, 21.52], [-11.378, 3.553, 21.591], [-8.721, 0.729, 21.548]]}}, {"contact_face": "(100)", "contact_strains_percent": [3.9, -2.1], "area_angstrom2": 91.1, "formula": "Ge96Rh66Ta18", "electron_barrier_eV": 0.31, "hole_barrier_eV": 0.34, "interface_energy_J_per_m2": 0.74, "rough_electron_barriers_at_the_semiconductors_upper_and_lower_faces_from_the_field_in_its_middle_eV": [0.25, 0.38], "depth_of_the_deepest_atom_whose_bonding_differs_from_the_bulks_angstrom": 6.0, "k_mesh": [4, 2, 1], "largest_force_eV_per_angstrom": 0.1, "relaxation_settled": true, "thickest_mixed_layer_angstrom": 2.5, "contact_atoms": 84, "contact_atoms_over_3.6_angstrom_from_the_semiconductors": 43, "structure_from_the_learned_potential": {"lattice_angstrom": [[8.027, 0.0, 0.0], [0.0, 11.351, 0.0], [3.137, 4.635, 36.046]], "species": ["Ta", "Ta", "Rh", "Rh", "Rh", "Rh", "Rh", "Ta", "Rh", "Ta", "Ta", "Ta", "Ge", "Rh", "Rh", "Rh", "Rh", "Rh", "Rh", "Rh", "Rh", "Rh", "Rh", "Rh", "Ge", "Ge", "Ge", "Ge", "Ge", "Ge", "Ge", "Ge", "Ge", "Rh", "Ge", "Ge", "Ge", "Ge", "Ge", "Ge", "Ge", "Ge", "Ge", "Ge", "Ge", "Ge", "Ge", "Ge", "Ge", "Ge", "Ge", "Ge", "Ge", "Ge", "Ge", "Ge", "Ge", "Ge", "Ge", "Ge", "Ge", "Ge", "Ge", "Ge", "Ge", "Ge", "Ge", "Ge", "Ge", "Ge", "Ge", "Ge", "Ge", "Ge", "Ge", "Ge", "Ge", "Ge", "Ge", "Ge", "Ge", "Ge", "Ge", "Ge", "Ge", "Ge", "Ge", "Ge", "Ge", "Ge", "Ge", "Ge", "Ge", "Ge", "Ge", "Ge", "Ge", "Ge", "Ge", "Ge", "Ge", "Ge", "Ge", "Ge", "Ge", "Ge", "Ge", "Ge", "Ge", "Ge", "Ge", "Ge", "Ge", "Ge", "Ge", "Ge", "Ge", "Ge", "Ge", "Ge", "Rh", "Rh", "Rh", "Rh", "Rh", "Rh", "Rh", "Rh", "Rh", "Rh", "Rh", "Rh", "Rh", "Ta", "Rh", "Ta", "Ta", "Ta", "Ta", "Rh", "Rh", "Rh", "Rh", "Ta", "Rh", "Rh", "Rh", "Rh", "Rh", "Rh", "Rh", "Rh", "Rh", "Rh", "Rh", "Rh", "Rh", "Rh", "Rh", "Rh", "Rh", "Rh", "Ta", "Ta", "Ta", "Ta", "Ta", "Ta", "Rh", "Rh", "Rh", "Rh", "Rh", "Rh", "Rh", "Rh", "Rh", "Rh", "Rh", "Rh"], "cartesian_positions_angstrom": [[3.906, 7.48, -14.342], [0.116, 7.489, -14.351], [5.984, 5.577, -14.266], [2.032, 5.52, -14.244], [1.999, 9.473, -14.22], [6.022, 9.311, -14.199], [6.004, 1.779, -14.137], [8.028, 3.664, -14.162], [2.026, 1.737, -14.11], [4.036, 11.242, -14.128], [8.001, 11.248, -14.099], [4.012, 3.689, -14.093], [6.067, 7.38, -12.56], [1.991, 7.472, -12.498], [7.984, 5.638, -12.38], [4.131, 5.836, -12.162], [4.033, 9.28, -12.276], [7.994, 9.281, -12.243], [8.036, 1.788, -12.17], [6.044, 3.686, -12.231], [2.025, 3.741, -12.206], [6.018, 11.258, -12.117], [4.009, 1.751, -12.029], [2.004, 11.206, -11.939], [2.021, 9.028, -10.742], [5.982, 9.308, -10.762], [4.06, 3.852, -10.762], [1.898, 5.748, -10.842], [1.888, 1.952, -10.553], [6.127, 1.856, -10.53], [0.02, 11.136, -10.424], [3.976, 11.148, -10.4], [6.953, 4.777, -10.32], [6.187, 7.054, -10.078], [0.372, 6.628, -9.073], [3.965, 6.395, -9.449], [2.04, 8.564, -8.192], [2.017, 2.707, -8.134], [4.01, 4.175, -8.098], [6.018, 2.715, -8.094], [4.059, 10.048, -8.079], [0.029, 10.066, -8.073], [6.067, 8.55, -8.063], [8.056, 4.15, -8.028], [6.02, 7.095, -6.02], [6.02, 1.419, -6.02], [2.007, 7.095, -6.02], [2.007, 1.419, -6.02], [0.0, 0.0, -6.02], [0.0, 5.676, -6.02], [4.013, 0.0, -6.02], [4.013, 5.676, -6.02], [0.0, 9.932, -4.013], [0.0, 4.257, -4.013], [4.013, 9.932, -4.013], [4.013, 4.257, -4.013], [2.007, 2.838, -4.013], [2.007, 8.514, -4.013], [6.02, 2.838, -4.013], [6.02, 8.514, -4.013], [2.007, 1.419, -2.007], [2.007, 7.095, -2.007], [6.02, 1.419, -2.007], [6.02, 7.095, -2.007], [4.013, 5.676, -2.007], [4.013, 0.0, -2.007], [0.0, 5.676, -2.007], [0.0, 0.0, -2.007], [4.013, 4.257, 0.0], [4.013, 9.932, 0.0], [0.0, 4.257, 0.0], [0.0, 9.932, 0.0], [6.02, 8.514, 0.0], [6.02, 2.838, 0.0], [2.007, 8.514, 0.0], [2.007, 2.838, 0.0], [6.02, 7.095, 2.007], [6.02, 1.419, 2.007], [2.007, 7.095, 2.007], [2.007, 1.419, 2.007], [0.0, 0.0, 2.007], [0.0, 5.676, 2.007], [4.013, 0.0, 2.007], [4.013, 5.676, 2.007], [0.0, 9.932, 4.013], [0.0, 4.257, 4.013], [4.013, 9.932, 4.013], [4.013, 4.257, 4.013], [2.007, 2.838, 4.013], [2.007, 8.514, 4.013], [6.02, 2.838, 4.013], [6.02, 8.514, 4.013], [2.007, 1.419, 6.02], [2.007, 7.095, 6.02], [6.02, 1.419, 6.02], [6.02, 7.095, 6.02], [4.013, 5.676, 6.02], [4.013, 0.0, 6.02], [0.0, 5.676, 6.02], [0.0, 0.0, 6.02], [2.522, 8.633, 8.022], [6.659, 8.389, 8.116], [7.662, 4.219, 8.038], [3.593, 4.254, 8.049], [0.479, 10.053, 8.074], [4.624, 9.992, 8.083], [0.644, 6.721, 8.471], [1.623, 2.76, 8.091], [5.607, 2.813, 8.081], [5.132, 6.445, 10.391], [3.083, 8.354, 10.528], [3.133, 0.702, 10.36], [3.234, 4.52, 10.524], [7.187, 4.536, 10.565], [1.164, 6.408, 10.784], [7.061, 8.335, 10.634], [0.898, 10.426, 10.571], [5.187, 10.356, 10.606], [1.09, 2.457, 10.592], [5.339, 2.425, 10.588], [1.11, 8.396, 12.13], [1.164, 4.459, 12.135], [5.101, 8.325, 12.141], [5.174, 4.513, 12.08], [3.175, 6.419, 12.182], [3.118, 10.22, 12.17], [7.127, 6.423, 12.211], [3.175, 2.614, 12.092], [7.119, 10.256, 12.244], [7.179, 2.596, 12.21], [1.15, 0.741, 12.266], [5.13, 0.738, 12.27], [1.13, 6.428, 14.118], [7.132, 8.336, 14.144], [5.143, 6.413, 14.128], [7.166, 4.504, 14.136], [3.119, 8.32, 14.162], [3.15, 4.521, 14.146], [3.143, 0.752, 14.142], [1.133, 10.198, 14.176], [5.111, 10.191, 14.167], [1.163, 2.647, 14.163], [5.142, 2.664, 14.147], [7.143, 0.754, 14.167], [7.155, 6.419, 16.061], [7.158, 2.653, 16.073], [7.147, 10.196, 16.077], [3.137, 6.42, 16.057], [3.145, 2.647, 16.074], [3.133, 10.2, 16.081], [1.137, 4.546, 16.056], [1.133, 0.75, 16.092], [1.127, 8.299, 16.071], [5.148, 4.542, 16.062], [5.142, 0.75, 16.083], [5.14, 8.302, 16.065], [1.131, 6.412, 18.011], [1.13, 2.671, 17.994], [1.13, 10.186, 17.996], [5.144, 6.425, 17.993], [5.149, 2.659, 17.986], [5.142, 10.19, 17.993], [7.143, 4.555, 18.003], [7.175, 0.748, 17.979], [7.145, 8.292, 18.0], [3.146, 4.549, 17.997], [3.111, 0.753, 17.987], [3.136, 8.294, 18.012], [7.156, 6.429, 19.974], [7.155, 2.674, 19.91], [7.145, 10.173, 19.901], [3.138, 6.403, 19.958], [3.138, 2.681, 19.901], [3.145, 10.182, 19.906], [1.127, 4.54, 19.966], [1.127, 0.754, 19.883], [1.134, 8.29, 19.934], [5.152, 4.564, 19.912], [5.148, 0.764, 19.885], [5.145, 8.274, 19.936]]}, "structure_relaxed_in_r2scan": {"lattice_angstrom": [[8.027, 0.0, 0.0], [0.0, 11.351, 0.0], [3.131, 4.628, 36.002]], "species": ["Ta", "Ta", "Rh", "Rh", "Rh", "Rh", "Rh", "Ta", "Rh", "Ta", "Ta", "Ta", "Ge", "Rh", "Rh", "Rh", "Rh", "Rh", "Rh", "Rh", "Rh", "Rh", "Rh", "Rh", "Ge", "Ge", "Ge", "Ge", "Ge", "Ge", "Ge", "Ge", "Ge", "Rh", "Ge", "Ge", "Ge", "Ge", "Ge", "Ge", "Ge", "Ge", "Ge", "Ge", "Ge", "Ge", "Ge", "Ge", "Ge", "Ge", "Ge", "Ge", "Ge", "Ge", "Ge", "Ge", "Ge", "Ge", "Ge", "Ge", "Ge", "Ge", "Ge", "Ge", "Ge", "Ge", "Ge", "Ge", "Ge", "Ge", "Ge", "Ge", "Ge", "Ge", "Ge", "Ge", "Ge", "Ge", "Ge", "Ge", "Ge", "Ge", "Ge", "Ge", "Ge", "Ge", "Ge", "Ge", "Ge", "Ge", "Ge", "Ge", "Ge", "Ge", "Ge", "Ge", "Ge", "Ge", "Ge", "Ge", "Ge", "Ge", "Ge", "Ge", "Ge", "Ge", "Ge", "Ge", "Ge", "Ge", "Ge", "Ge", "Ge", "Ge", "Ge", "Ge", "Ge", "Ge", "Ge", "Ge", "Rh", "Rh", "Rh", "Rh", "Rh", "Rh", "Rh", "Rh", "Rh", "Rh", "Rh", "Rh", "Rh", "Ta", "Rh", "Ta", "Ta", "Ta", "Ta", "Rh", "Rh", "Rh", "Rh", "Ta", "Rh", "Rh", "Rh", "Rh", "Rh", "Rh", "Rh", "Rh", "Rh", "Rh", "Rh", "Rh", "Rh", "Rh", "Rh", "Rh", "Rh", "Rh", "Ta", "Ta", "Ta", "Ta", "Ta", "Ta", "Rh", "Rh", "Rh", "Rh", "Rh", "Rh", "Rh", "Rh", "Rh", "Rh", "Rh", "Rh"], "cartesian_positions_angstrom": [[3.907, 7.502, -14.34], [0.128, 7.493, -14.339], [5.992, 5.576, -14.25], [2.051, 5.529, -14.242], [2.007, 9.469, -14.207], [6.024, 9.334, -14.18], [6.005, 1.779, -14.122], [8.031, 3.667, -14.173], [2.045, 1.739, -14.088], [4.04, 11.254, -14.153], [8.017, 11.263, -14.133], [4.028, 3.688, -14.136], [6.066, 7.368, -12.536], [1.997, 7.465, -12.47], [8.01, 5.606, -12.386], [4.108, 5.788, -12.218], [4.028, 9.318, -12.267], [8.005, 9.296, -12.26], [8.046, 1.802, -12.178], [6.043, 3.688, -12.206], [2.041, 3.759, -12.211], [6.042, 11.275, -12.065], [4.014, 1.766, -11.944], [1.986, 11.216, -11.923], [2.024, 9.005, -10.737], [5.991, 9.29, -10.784], [4.047, 3.888, -10.755], [1.874, 5.756, -10.809], [1.87, 1.98, -10.564], [6.162, 1.889, -10.531], [0.024, 11.091, -10.436], [3.977, 11.116, -10.424], [6.933, 4.839, -10.32], [6.138, 7.078, -10.012], [0.336, 6.632, -9.016], [3.978, 6.3, -9.455], [2.019, 8.647, -8.148], [1.983, 2.689, -8.127], [3.995, 4.12, -8.059], [6.027, 2.697, -8.098], [4.055, 10.086, -8.09], [-0.015, 10.084, -8.08], [6.032, 8.573, -8.036], [8.046, 4.16, -8.041], [6.02, 7.095, -6.02], [6.02, 1.419, -6.02], [2.007, 7.095, -6.02], [2.007, 1.419, -6.02], [0.0, 0.0, -6.02], [0.0, 5.676, -6.02], [4.013, 0.0, -6.02], [4.013, 5.676, -6.02], [0.0, 9.932, -4.013], [0.0, 4.257, -4.013], [4.013, 9.932, -4.013], [4.013, 4.257, -4.013], [2.007, 2.838, -4.013], [2.007, 8.514, -4.013], [6.02, 2.838, -4.013], [6.02, 8.514, -4.013], [2.007, 1.419, -2.007], [2.007, 7.095, -2.007], [6.02, 1.419, -2.007], [6.02, 7.095, -2.007], [4.013, 5.676, -2.007], [4.013, 0.0, -2.007], [0.0, 5.676, -2.007], [0.0, 0.0, -2.007], [4.013, 4.257, 0.0], [4.013, 9.932, 0.0], [0.0, 4.257, 0.0], [0.0, 9.932, 0.0], [6.02, 8.514, 0.0], [6.02, 2.838, 0.0], [2.007, 8.514, 0.0], [2.007, 2.838, 0.0], [6.02, 7.095, 2.007], [6.02, 1.419, 2.007], [2.007, 7.095, 2.007], [2.007, 1.419, 2.007], [0.0, 0.0, 2.007], [0.0, 5.676, 2.007], [4.013, 0.0, 2.007], [4.013, 5.676, 2.007], [0.0, 9.932, 4.013], [0.0, 4.257, 4.013], [4.013, 9.932, 4.013], [4.013, 4.257, 4.013], [2.007, 2.838, 4.013], [2.007, 8.514, 4.013], [6.02, 2.838, 4.013], [6.02, 8.514, 4.013], [2.007, 1.419, 6.02], [2.007, 7.095, 6.02], [6.02, 1.419, 6.02], [6.02, 7.095, 6.02], [4.013, 5.676, 6.02], [4.013, 0.0, 6.02], [0.0, 5.676, 6.02], [0.0, 0.0, 6.02], [2.592, 8.6, 8.039], [6.658, 8.445, 8.083], [7.598, 4.214, 8.032], [3.542, 4.258, 8.046], [0.558, 10.022, 8.068], [4.652, 10.026, 8.088], [0.59, 6.761, 8.462], [1.573, 2.764, 8.082], [5.541, 2.809, 8.07], [5.121, 6.452, 10.361], [3.087, 8.365, 10.548], [3.142, 0.708, 10.204], [3.211, 4.506, 10.526], [7.2, 4.552, 10.551], [1.153, 6.42, 10.758], [7.061, 8.332, 10.579], [0.876, 10.457, 10.57], [5.212, 10.383, 10.612], [1.076, 2.439, 10.586], [5.361, 2.393, 10.572], [1.102, 8.395, 12.098], [1.174, 4.463, 12.097], [5.105, 8.326, 12.111], [5.179, 4.514, 12.027], [3.161, 6.419, 12.161], [3.124, 10.262, 12.115], [7.138, 6.431, 12.194], [3.187, 2.581, 12.052], [7.113, 10.23, 12.251], [7.176, 2.622, 12.202], [1.13, 0.748, 12.262], [5.151, 0.744, 12.27], [1.126, 6.428, 14.092], [7.14, 8.329, 14.151], [5.133, 6.411, 14.093], [7.157, 4.514, 14.141], [3.128, 8.328, 14.146], [3.151, 4.519, 14.136], [3.138, 0.752, 14.13], [1.142, 10.195, 14.156], [5.101, 10.192, 14.143], [1.168, 2.656, 14.134], [5.134, 2.67, 14.121], [7.151, 0.756, 14.137], [7.15, 6.418, 16.048], [7.156, 2.658, 16.051], [7.146, 10.197, 16.053], [3.136, 6.422, 16.037], [3.143, 2.647, 16.048], [3.134, 10.202, 16.063], [1.141, 4.546, 16.021], [1.133, 0.753, 16.074], [1.127, 8.299, 16.039], [5.144, 4.545, 16.035], [5.144, 0.751, 16.063], [5.135, 8.301, 16.035], [1.133, 6.415, 17.976], [1.133, 2.674, 17.967], [1.13, 10.182, 17.973], [5.144, 6.424, 17.967], [5.15, 2.664, 17.953], [5.144, 10.187, 17.963], [7.143, 4.556, 17.968], [7.177, 0.751, 17.952], [7.145, 8.291, 17.968], [3.149, 4.55, 17.964], [3.112, 0.756, 17.96], [3.141, 8.292, 17.98], [7.156, 6.425, 19.928], [7.156, 2.685, 19.882], [7.152, 10.177, 19.868], [3.135, 6.401, 19.912], [3.131, 2.687, 19.873], [3.139, 10.184, 19.876], [1.128, 4.536, 19.924], [1.128, 0.758, 19.868], [1.136, 8.289, 19.904], [5.151, 4.559, 19.887], [5.145, 0.765, 19.855], [5.146, 8.275, 19.904]]}}, {"contact_face": "(110)", "contact_strains_percent": [3.9, 3.9], "area_angstrom2": 68.3, "formula": "Ge82Rh47Ta12", "electron_barrier_eV": 0.75, "hole_barrier_eV": -0.1, "interface_energy_J_per_m2": 0.45, "rough_electron_barriers_at_the_semiconductors_upper_and_lower_faces_from_the_field_in_its_middle_eV": [0.83, 0.67], "depth_of_the_deepest_atom_whose_bonding_differs_from_the_bulks_angstrom": 4.1, "k_mesh": [4, 4, 1], "largest_force_eV_per_angstrom": 0.097, "relaxation_settled": true, "thickest_mixed_layer_angstrom": 3.1, "contact_atoms": 59, "contact_atoms_over_3.6_angstrom_from_the_semiconductors": 27, "structure_from_the_learned_potential": {"lattice_angstrom": [[4.013, 5.676, 0.0], [-8.027, 5.676, 0.0], [1.004, -0.121, 39.493]], "species": ["Rh", "Rh", "Rh", "Ta", "Ta", "Ta", "Rh", "Rh", "Rh", "Rh", "Rh", "Rh", "Ge", "Ge", "Ge", "Rh", "Rh", "Ge", "Ge", "Ge", "Rh", "Rh", "Ge", "Ge", "Ge", "Ge", "Ge", "Ge", "Ge", "Ge", "Ge", "Ge", "Ge", "Ge", "Ge", "Ge", "Ge", "Ge", "Ge", "Ge", "Ge", "Ge", "Ge", "Ge", "Ge", "Ge", "Ge", "Ge", "Ge", "Ge", "Ge", "Ge", "Ge", "Ge", "Ge", "Ge", "Ge", "Ge", "Ge", "Ge", "Ge", "Ge", "Ge", "Ge", "Ge", "Ge", "Ge", "Ge", "Ge", "Ge", "Ge", "Ge", "Ge", "Ge", "Ge", "Ge", "Ge", "Ge", "Ge", "Ge", "Ge", "Ge", "Ge", "Ge", "Ge", "Ge", "Ge", "Ge", "Rh", "Ge", "Ge", "Rh", "Ge", "Ge", "Ge", "Rh", "Ge", "Ge", "Ge", "Rh", "Rh", "Rh", "Rh", "Ge", "Ge", "Rh", "Rh", "Rh", "Ta", "Ta", "Ta", "Rh", "Rh", "Rh", "Rh", "Rh", "Rh", "Rh", "Rh", "Rh", "Ta", "Ta", "Ta", "Rh", "Rh", "Rh", "Rh", "Rh", "Rh", "Rh", "Rh", "Rh", "Ta", "Ta", "Ta", "Rh", "Rh", "Rh", "Rh", "Rh", "Rh"], "cartesian_positions_angstrom": [[-0.886, 1.887, -17.721], [-2.15, 5.725, -17.672], [-3.508, 9.529, -17.664], [-4.778, 4.755, -17.606], [0.478, 6.756, -17.542], [1.861, 2.896, -17.577], [-4.079, 7.123, -16.31], [-2.789, 3.362, -16.244], [-0.201, 4.346, -16.248], [2.482, 5.284, -16.216], [-1.547, 8.187, -16.185], [-6.735, 6.016, -16.129], [-0.407, 2.076, -15.415], [-2.066, 5.975, -15.25], [-3.838, 9.4, -15.21], [1.904, 2.778, -14.758], [1.906, 7.096, -13.951], [-4.116, 2.785, -14.279], [-4.957, 6.338, -14.275], [0.864, 4.986, -14.192], [-1.714, 4.217, -13.699], [-6.097, 4.256, -13.71], [-7.632, 6.285, -13.34], [-3.783, 4.887, -12.529], [-1.563, 2.503, -11.931], [-5.83, 8.462, -12.197], [0.169, 4.299, -11.861], [-3.323, 9.173, -11.765], [-2.169, 7.353, -10.167], [-6.039, 7.024, -10.114], [-3.979, 5.683, -10.14], [2.087, 6.941, -9.892], [-0.11, 5.862, -10.03], [-3.923, 11.104, -10.117], [-1.976, 2.855, -8.013], [1.996, 2.822, -8.081], [-4.006, 4.266, -8.086], [-0.003, 4.32, -8.068], [-2.012, 8.513, -8.012], [-4.005, 9.907, -7.985], [-2.007, 7.095, -6.02], [-6.02, 7.095, -6.02], [2.007, 7.095, -6.02], [-4.013, 5.676, -6.02], [-8.027, 5.676, -6.02], [0.0, 5.676, -6.02], [-4.013, 4.257, -4.013], [-4.013, 9.932, -4.013], [0.0, 4.257, -4.013], [-2.007, 8.514, -4.013], [-6.02, 8.514, -4.013], [-2.007, 2.838, -4.013], [-2.007, 7.095, -2.007], [-6.02, 7.095, -2.007], [2.007, 7.095, -2.007], [-4.013, 5.676, -2.007], [-8.027, 5.676, -2.007], [0.0, 5.676, -2.007], [-4.013, 4.257, 0.0], [-4.013, 9.932, 0.0], [0.0, 4.257, 0.0], [-2.007, 8.514, 0.0], [-6.02, 8.514, 0.0], [-2.007, 2.838, 0.0], [-2.007, 7.095, 2.007], [-6.02, 7.095, 2.007], [2.007, 7.095, 2.007], [-4.013, 5.676, 2.007], [-8.027, 5.676, 2.007], [0.0, 5.676, 2.007], [-4.013, 4.257, 4.013], [-4.013, 9.932, 4.013], [0.0, 4.257, 4.013], [-2.007, 8.514, 4.013], [-6.02, 8.514, 4.013], [-2.007, 2.838, 4.013], [-2.007, 7.095, 6.02], [-6.02, 7.095, 6.02], [2.007, 7.095, 6.02], [-4.013, 5.676, 6.02], [-8.027, 5.676, 6.02], [0.0, 5.676, 6.02], [1.962, 2.792, 8.167], [-4.226, 10.14, 8.097], [-1.912, 2.571, 8.18], [-0.06, 4.22, 7.946], [-3.987, 4.113, 8.216], [-2.24, 8.526, 7.997], [-0.636, 0.919, 9.61], [-3.679, 6.89, 9.48], [-2.822, 10.8, 10.305], [-4.396, 4.865, 10.607], [-0.005, 2.767, 10.866], [-0.078, 5.718, 9.937], [-1.218, 8.108, 10.454], [2.199, 1.791, 10.44], [-2.036, 5.062, 11.216], [1.857, 6.357, 11.397], [-4.203, 8.91, 11.492], [0.78, 4.315, 12.443], [-1.811, 3.059, 12.496], [-2.731, 7.126, 12.356], [3.86, 5.432, 12.534], [-5.601, 6.161, 12.698], [-0.256, 8.052, 12.857], [-5.193, 8.442, 13.745], [-3.892, 4.666, 13.725], [1.498, 6.52, 13.916], [-1.115, 5.451, 13.951], [0.163, 2.0, 13.939], [-2.564, 9.375, 14.003], [0.889, 4.183, 15.186], [-1.829, 3.248, 15.196], [-3.131, 7.036, 15.114], [3.565, 5.128, 15.186], [-0.519, 7.967, 15.262], [-5.838, 6.086, 15.2], [-2.481, 9.402, 16.538], [0.188, 1.822, 16.525], [-1.165, 5.604, 16.526], [-5.127, 8.457, 16.496], [1.516, 6.542, 16.591], [-3.845, 4.685, 16.49], [-5.835, 6.073, 17.892], [0.86, 4.191, 17.873], [-0.486, 7.97, 17.916], [-3.178, 7.012, 17.834], [3.509, 5.133, 17.876], [-1.839, 3.233, 17.874], [-5.169, 8.437, 19.216], [1.515, 6.551, 19.286], [-3.832, 4.662, 19.234], [0.202, 1.829, 19.196], [-1.147, 5.607, 19.208], [-2.515, 9.407, 19.239], [3.501, 5.096, 20.572], [-1.831, 3.239, 20.557], [-3.166, 7.026, 20.518], [-5.81, 6.086, 20.596], [0.875, 4.168, 20.559], [-0.48, 7.99, 20.585]]}, "structure_relaxed_in_r2scan": {"lattice_angstrom": [[4.013, 5.676, 0.0], [-8.027, 5.676, 0.0], [0.853, 0.101, 39.457]], "species": ["Rh", "Rh", "Rh", "Ta", "Ta", "Ta", "Rh", "Rh", "Rh", "Rh", "Rh", "Rh", "Ge", "Ge", "Ge", "Rh", "Rh", "Ge", "Ge", "Ge", "Rh", "Rh", "Ge", "Ge", "Ge", "Ge", "Ge", "Ge", "Ge", "Ge", "Ge", "Ge", "Ge", "Ge", "Ge", "Ge", "Ge", "Ge", "Ge", "Ge", "Ge", "Ge", "Ge", "Ge", "Ge", "Ge", "Ge", "Ge", "Ge", "Ge", "Ge", "Ge", "Ge", "Ge", "Ge", "Ge", "Ge", "Ge", "Ge", "Ge", "Ge", "Ge", "Ge", "Ge", "Ge", "Ge", "Ge", "Ge", "Ge", "Ge", "Ge", "Ge", "Ge", "Ge", "Ge", "Ge", "Ge", "Ge", "Ge", "Ge", "Ge", "Ge", "Ge", "Ge", "Ge", "Ge", "Ge", "Ge", "Rh", "Ge", "Ge", "Rh", "Ge", "Ge", "Ge", "Rh", "Ge", "Ge", "Ge", "Rh", "Rh", "Rh", "Rh", "Ge", "Ge", "Rh", "Rh", "Rh", "Ta", "Ta", "Ta", "Rh", "Rh", "Rh", "Rh", "Rh", "Rh", "Rh", "Rh", "Rh", "Ta", "Ta", "Ta", "Rh", "Rh", "Rh", "Rh", "Rh", "Rh", "Rh", "Rh", "Rh", "Ta", "Ta", "Ta", "Rh", "Rh", "Rh", "Rh", "Rh", "Rh"], "cartesian_positions_angstrom": [[-0.854, 1.772, -17.744], [-2.113, 5.598, -17.617], [-3.485, 9.414, -17.666], [-4.729, 4.663, -17.624], [0.559, 6.606, -17.582], [1.923, 2.794, -17.569], [-4.058, 7.006, -16.263], [-2.701, 3.195, -16.205], [-0.161, 4.235, -16.236], [2.536, 5.167, -16.176], [-1.503, 8.13, -16.118], [-6.655, 5.858, -16.073], [-0.372, 1.956, -15.437], [-2.04, 5.899, -15.209], [-3.758, 9.259, -15.206], [1.947, 2.661, -14.75], [2.038, 6.941, -13.848], [-4.008, 2.64, -14.223], [-4.884, 6.278, -14.155], [0.93, 4.869, -14.199], [-1.634, 4.139, -13.706], [-5.999, 4.131, -13.67], [-7.599, 6.045, -13.511], [-3.72, 4.744, -12.463], [-1.604, 2.542, -11.89], [-5.723, 8.418, -12.2], [0.249, 4.242, -11.822], [-3.308, 9.21, -11.693], [-2.213, 7.346, -10.132], [-6.036, 7.025, -10.114], [-4.003, 5.646, -10.119], [2.074, 6.938, -9.864], [-0.127, 5.869, -10.045], [-3.906, 11.123, -10.074], [-1.967, 2.848, -7.997], [1.994, 2.824, -8.094], [-4.0, 4.242, -8.064], [-0.006, 4.323, -8.066], [-2.016, 8.517, -7.995], [-4.011, 9.917, -7.968], [-2.007, 7.095, -6.02], [-6.02, 7.095, -6.02], [2.007, 7.095, -6.02], [-4.013, 5.676, -6.02], [-8.027, 5.676, -6.02], [0.0, 5.676, -6.02], [-4.013, 4.257, -4.013], [-4.013, 9.932, -4.013], [0.0, 4.257, -4.013], [-2.007, 8.514, -4.013], [-6.02, 8.514, -4.013], [-2.007, 2.838, -4.013], [-2.007, 7.095, -2.007], [-6.02, 7.095, -2.007], [2.007, 7.095, -2.007], [-4.013, 5.676, -2.007], [-8.027, 5.676, -2.007], [0.0, 5.676, -2.007], [-4.013, 4.257, 0.0], [-4.013, 9.932, 0.0], [0.0, 4.257, 0.0], [-2.007, 8.514, 0.0], [-6.02, 8.514, 0.0], [-2.007, 2.838, 0.0], [-2.007, 7.095, 2.007], [-6.02, 7.095, 2.007], [2.007, 7.095, 2.007], [-4.013, 5.676, 2.007], [-8.027, 5.676, 2.007], [0.0, 5.676, 2.007], [-4.013, 4.257, 4.013], [-4.013, 9.932, 4.013], [0.0, 4.257, 4.013], [-2.007, 8.514, 4.013], [-6.02, 8.514, 4.013], [-2.007, 2.838, 4.013], [-2.007, 7.095, 6.02], [-6.02, 7.095, 6.02], [2.007, 7.095, 6.02], [-4.013, 5.676, 6.02], [-8.027, 5.676, 6.02], [0.0, 5.676, 6.02], [1.993, 2.83, 8.152], [-4.158, 10.13, 8.091], [-1.842, 2.558, 8.176], [-0.024, 4.252, 7.997], [-3.953, 4.029, 8.228], [-2.193, 8.534, 7.979], [-0.62, 0.916, 9.668], [-3.795, 6.673, 9.22], [-2.861, 10.736, 10.36], [-4.418, 4.751, 10.632], [0.071, 2.672, 11.016], [-0.135, 5.815, 9.938], [-1.498, 8.111, 10.571], [2.234, 1.686, 10.337], [-2.112, 5.214, 11.192], [1.778, 6.493, 11.376], [-4.4, 8.968, 11.44], [0.596, 4.488, 12.423], [-1.911, 3.185, 12.442], [-3.061, 7.132, 12.404], [3.766, 5.504, 12.512], [-5.675, 6.253, 12.714], [-0.278, 8.244, 12.816], [-5.272, 8.581, 13.761], [-3.965, 4.789, 13.827], [1.412, 6.642, 13.897], [-1.266, 5.619, 13.957], [0.026, 2.063, 13.962], [-2.678, 9.454, 13.99], [0.761, 4.299, 15.15], [-1.931, 3.358, 15.176], [-3.27, 7.151, 15.145], [3.423, 5.228, 15.163], [-0.614, 8.075, 15.225], [-5.961, 6.215, 15.182], [-2.587, 9.508, 16.521], [0.091, 1.926, 16.525], [-1.282, 5.721, 16.532], [-5.264, 8.571, 16.512], [1.406, 6.65, 16.571], [-3.959, 4.786, 16.509], [-5.952, 6.177, 17.887], [0.752, 4.306, 17.86], [-0.603, 8.073, 17.905], [-3.276, 7.134, 17.855], [3.411, 5.242, 17.871], [-1.938, 3.347, 17.859], [-5.279, 8.543, 19.199], [1.404, 6.667, 19.242], [-3.933, 4.772, 19.22], [0.104, 1.947, 19.167], [-1.252, 5.716, 19.208], [-2.607, 9.509, 19.21], [3.381, 5.223, 20.564], [-1.964, 3.336, 20.558], [-3.258, 7.132, 20.529], [-5.911, 6.19, 20.605], [0.777, 4.281, 20.551], [-0.577, 8.085, 20.61]]}}], "notes_on_the_results": {"notes": ["at electron barriers under 0.28 eV the Fermi level is inside r²SCAN's own conduction band, whose electrons may hold the barrier up", "at hole barriers under 0.02 eV the Fermi level is inside r²SCAN's own valence band, whose holes may hold the barrier up", "in 3 of its 4 cells the two crystals have mixed, so the interface isn't abrupt: the barrier there is that of the mixed layer found, and not of the contact's own crystal and face, and the interface energy includes the heat of that reaction, as far as this thin cell and short search let it go", "the search could add or remove atoms at the chemical potentials given, as if from a reservoir, and the interface energy includes what that gained; had the two crystals been their only source, with pure elements left over, the same cells would give 0.95 J/m², or less if those elements reacted in turn"]}, "run_times": ["structure search with the learned potential PET-MAD, 4 runs (94 to 188 atoms): 687 to 1,139 s each on 16 vCPUs (AMD EPYC).", "r²SCAN relaxation in our DFT code, 3 runs (94 to 180 atoms): 65 to 536 s each on 16 vCPUs (AMD EPYC).", "r²SCAN single point in our DFT code (94 atoms): 410 s on 16 vCPUs (AMD EPYC).", "r²SCAN relaxation in our DFT code (188 atoms): 203 s on 60 vCPUs (Intel Xeon).", "r²SCAN single point in our DFT code, 3 runs (141 to 188 atoms): 140 to 161 s each on 60 vCPUs (AMD EPYC, Intel Xeon)."]}